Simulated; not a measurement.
{"formula": "Bi2Mo2O9", "space_group": "P2_1/c", "property": "relaxed structure and ground state", "method": {"name": "rev-vdW-DF2", "program": "VASP 6.6.1", "in_general": "The crystal is relaxed with density functional theory in VASP, a plane-wave PAW code, using rev-vdW-DF2, a nonlocal van der Waals functional, with spin. DFT starts from a learned potential's guess (PET-MAD or PET-OMat) where that lies near the starting structure, and from the starting structure too where the guess goes far. A few collinear magnetic orders are tried wherever a moment survives, and the relaxation keeps the starting symmetry unless such an order lowers it. All this is at 0 K, for perfectly ordered crystals, without zero-point energy, spin–orbit coupling or a Hubbard U. VASP gives the energies, forces and stresses, and our own optimiser moves the atoms and the cell, with the stress corrected for the finite cutoff.", "caveats": ["Spin–orbit coupling, which is left out, may narrow this gap. In our tests on 266 insulators with bismuth, pooled over methods from PBE and r²SCAN to hybrids and G₀W₀, it took 0.45 eV off the gap in the median, and up to 1.7."]}, "structure": {"cell": {"a": 11.897, "b": 10.853, "c": 16.863, "beta": 134.63}, "sites": [["Bi", "4e", 0.0032, 0.1228, 0.2442], ["Bi", "4e", 0.3377, 0.6234, 0.2526], ["Bi", "4e", 0.3464, 0.623, 0.6025], ["Bi", "4e", 0.3539, 0.1214, 0.5991], ["Mo", "4e", 0.0041, 0.6248, 0.9208], ["Mo", "4e", 0.0043, 0.6291, 0.5875], ["Mo", "4e", 0.3286, 0.6236, 0.9175], ["Mo", "4e", 0.3367, 0.1313, 0.9191], ["O", "4e", 0.0845, 0.241, 0.6815], ["O", "4e", 0.0853, 0.5061, 0.9006], ["O", "4e", 0.0965, 0.0084, 0.9083], ["O", "4e", 0.0969, 0.745, 0.6944], ["O", "4e", 0.1408, 0.2071, 0.039], ["O", "4e", 0.149, 0.0522, 0.5984], ["O", "4e", 0.1541, 0.5642, 0.6003], ["O", "4e", 0.1676, 0.6892, 0.057], ["O", "4e", 0.2069, 0.5145, 0.8075], ["O", "4e", 0.2162, 0.2522, 0.8999], ["O", "4e", 0.2182, 0.7448, 0.9096], ["O", "4e", 0.2224, 0.0109, 0.8188], ["O", "4e", 0.4317, 0.5452, 0.0444], ["O", "4e", 0.4447, 0.0633, 0.0542], ["O", "4e", 0.4548, 0.695, 0.9071], ["O", "4e", 0.4564, 0.1883, 0.9014], ["O", "4e", 0.4696, 0.7378, 0.7527], ["O", "4e", 0.4734, 0.0067, 0.7483]], "relaxed_in": "rev-vdW-DF2", "starting_structure": "a measured one from the Crystallography Open Database", "before_relaxation": {"space_group": "P2_1/c", "cell": {"a": 11.899, "b": 10.813, "c": 16.86, "beta": 134.76}, "sites": [["Bi", "4e", 0.0027, 0.1232, 0.2441], ["Bi", "4e", 0.3408, 0.6228, 0.253], ["Bi", "4e", 0.345, 0.6229, 0.6033], ["Bi", "4e", 0.3566, 0.1209, 0.6002], ["Mo", "4e", 0.0053, 0.625, 0.9216], ["Mo", "4e", 0.0079, 0.6272, 0.5893], ["Mo", "4e", 0.3301, 0.623, 0.9173], ["Mo", "4e", 0.3365, 0.1321, 0.9209], ["O", "4e", 0.075, 0.241, 0.674], ["O", "4e", 0.079, 0.505, 0.899], ["O", "4e", 0.091, 0.006, 0.907], ["O", "4e", 0.098, 0.74, 0.694], ["O", "4e", 0.137, 0.2, 0.038], ["O", "4e", 0.143, 0.056, 0.595], ["O", "4e", 0.158, 0.563, 0.605], ["O", "4e", 0.168, 0.687, 0.056], ["O", "4e", 0.211, 0.512, 0.808], ["O", "4e", 0.214, 0.249, 0.899], ["O", "4e", 0.22, 0.743, 0.909], ["O", "4e", 0.227, 0.011, 0.823], ["O", "4e", 0.432, 0.546, 0.044], ["O", "4e", 0.436, 0.066, 0.053], ["O", "4e", 0.449, 0.692, 0.903], ["O", "4e", 0.453, 0.187, 0.903], ["O", "4e", 0.467, 0.739, 0.752], ["O", "4e", 0.472, 0.007, 0.745]]}}, "values": {"volume_Å3_per_atom": 14.9, "density_g_per_cm3": 6.46, "formation_energy_eV_per_atom": -1.85, "band_gap_eV": 2.64, "least_direct_gap_eV": 2.68, "magnetic_order": "none"}, "measured": ["The calculation began from the structure of COD 1529758 (Chen and Sleight, Journal of Solid State Chemistry, 1986)."], "notes_on_the_results": {"notes": ["Relaxed Bi₂Mo₂O₉: space group P2_1/c, 104 atoms in the primitive cell, 14.90 Å³ per atom, 6.46 g/cm³", "Neighbours: Bi1 has 8 O at 2.37 to 2.54 Å [BiO₈ square antiprism]. Bi2 and Bi3 have 8 O at 2.17 to 2.83 Å. Bi4 has 8 O (2 at 2.21 and 6 at 2.48 to 2.88 Å, the nearest two 72° apart). Mo1, Mo2, Mo3 and Mo4 have 4 O at 1.75 to 1.81 Å [MoO₄ tetrahedron, angles 105 to 117°]. O1, O7, O9, O13 and O16 have 1 Mo at 1.76 to 1.78 Å and 1 Bi at 2.35 to 2.50 Å (Mo–O–Bi 133 to 142°). O2, O3, O10, O11 and O14 have 1 Mo at 1.78 to 1.81 Å and 2 Bi (1 at 2.40 to 2.50 and 1 at 2.73 to 2.88 Å). O4, O6, O8, O12 and O15 have 1 Mo at 1.78 to 1.81 Å and 2 Bi at 2.47 to 2.74 Å. O5 has 1 Mo at 1.75 Å and 1 Bi at 2.70 Å (Mo–O–Bi 131°). O17 and O18 have 3 Bi at 2.17 to 2.22 Å. The shortest Bi–Bi distance is 3.58 Å, Bi–Mo 3.81 Å and Mo–Mo 3.85 Å.", "Formation energy: −1.850 eV per atom, from rhombohedral Bi (space group R-3m), bcc Mo (space group Im-3m) and O₂ molecules.", "Magnetism: no moments survive from a start with parallel spins.", "Band gap (rev-vdW-DF2): 2.64 eV, indirect, from the zone-boundary point k = (0, 0, 0.5) to a point near k = (0.5, 0, −0.33). The least direct gap is 2.68 eV, at a point near k = (0.02, 0, 0.27). Spin–orbit coupling, which is left out, may narrow this gap. In our tests on 266 insulators with bismuth, pooled over methods from PBE and r²SCAN to hybrids and G₀W₀, it took 0.45 eV off the gap in the median, and up to 1.7. Here k is in the reciprocal axes of the conventional cell."]}, "run_times": {"this_calculation": ["The learned potential PET-MAD, first guess at the structure, which DFT may not use (104 atoms): 50 s on 4 vCPUs (AMD EPYC).", "VASP, rev-vdW-DF2 single point, 2 runs (104 atoms): 54 min (4 k-points, spin-polarised, light settings) and 2.6 h (3×3×3 k-mesh) on 32 vCPUs.", "The learned potential PET-OMat, finite-difference Hessian to precondition DFT's relaxation (104 atoms): 74 s on 4 vCPUs (AMD EPYC).", "VASP, rev-vdW-DF2 relaxation (104 atoms, 4 k-points, 4 steps): 2.4 h on 32 vCPUs (AMD EPYC).", "VASP, rev-vdW-DF2 single point with band energies (104 atoms, 8 k-points, bands at 93 k-points): 8.0 h on 32 vCPUs (AMD EPYC).", "Together these used 444 vCPU-hours."]}}